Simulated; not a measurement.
{"formula": "AsP3", "space_group": "R3m", "property": "band gap", "method": {"name": "HSE06, without phonons or spin–orbit coupling, but for the values that name the coupling", "program": "dft", "known_error": "In our tests on 27 semiconductors to which it gave under 1 eV, HSE06 missed the measured gap by 0.2 eV on average."}, "notes": ["HSE06's band edges were sought on its k-mesh, at points where the ground state's bands lie at or near their edges, and where its own levels pointed to a narrower gap. So a place that symmetry doesn't fix is usually taken from those bands, and is only rough.", "Coordinates of k are in the reciprocal axes of the conventional cell."], "caution": "The crystal's structure or ground state is in some doubt; see the notes after the results.", "structure": {"cell": {"a": 3.354, "c": 28.281}, "sites": [["As", "3a", 0, 0, 0], ["P", "3a", 0, 0, 0.1642], ["P", "3a", 0, 0, 0.38], ["P", "3a", 0, 0, 0.5403]], "relaxed_in": "r²SCAN+rVV10", "starting_structure": "a calculated one from the Alexandria database"}, "values": {"band_gap_eV": 0.67, "gap_type": "indirect", "valence_top_at": "Γ", "conduction_bottom_at": "near k = (0.38, 0, 0.58)", "least_direct_gap_eV": 2.03, "least_direct_gap_at": "near k = (0, 0.22, 0.28)", "band_gap_with_spin_orbit_eV": 0.65}, "ground_state": {"method": "r²SCAN+rVV10", "program": "dft", "energy_above_hull_meV_per_atom": 79, "band_gap_eV": 0.22, "magnetic_order": "none"}, "notes_on_the_results": {"notes": ["The gap with spin–orbit coupling is HSE06's, less the 0.02 eV that the coupling takes from the gap in r²SCAN on this structure.", "The remaining notes are on the crystal's structure and ground state.", "The crystal's relaxation moved far from the starting structure.", "Another structure of this formula, one from Alexandria in space group Cm, lies 17 meV per atom below the crystal."]}, "run_times": {"this_property": ["HSE06 single point with band energies (4 atoms, 169 k-points, bands at 5 k-points): 10 s on 16 vCPUs (Intel Xeon).", "r²SCAN single point, 2 runs (4 atoms): 4 s (98 k-points) and 6 s (432 k-points) on 4 vCPUs (Intel Xeon).", "r²SCAN single point with band energies, 3 runs (4 atoms, 338 k-points): from 7 s (bands at 27 k-points) to 10 s (bands at 141 k-points) on 4 vCPUs (Intel Xeon), summing to 24 s.", "r²SCAN+SOC single point with band energies (4 atoms, 169 k-points, with a search for the band edges over many further k-points): 9 s on 16 vCPUs (Intel Xeon).", "Together these used 7.3 vCPU-minutes.", "Of these, the runs added for a study of the band edges with spin–orbit coupling (methods run: r²SCAN, r²SCAN+SOC) used 4.7 vCPU-minutes.", "A calculation may also rest on runs that weren't added for it."]}}